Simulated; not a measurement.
{"formula": "RbK2H3", "space_group": "Immm", "property": "refractive index and optical absorption", "method": {"name": "r²SCAN by independent particles, moved to HSE06's gap, without excitons, local fields, phonons or spin–orbit coupling", "program": "dft", "known_error": "In our tests on 54 crystals with direct gaps over 1.2 eV, it missed the refractive index measured below the gap by 3% on average, while Abbe numbers were about a quarter too high, and absorption near the edge was often only half the measured."}, "notes": ["Coordinates of k are in the reciprocal axes of the conventional cell.", "The remaining notes are on the crystal's structure and ground state.", "The gap in r²SCAN is typically 20 to 30% too narrow, by our tests."], "values": {"refractive_index_at_long_wavelengths": 1.59, "electronic_permittivity": 2.52, "refractive_index_at_589_nm": 1.63, "refractive_index_at_589_nm_by_polarisation": {"along a": 1.63, "along b": 1.64, "along c": 1.63}, "birefringence_at_long_wavelengths": 0.001, "birefringence_at_589_nm": 0.001, "abbe_number": 18, "onset_of_direct_absorption_at_1_per_μm_eV": 4.24, "onset_above_band_gap_eV": 0.01, "onset_of_direct_absorption_at_10_per_μm_eV": 4.38, "direct_absorption_at_589_nm_per_μm": 0, "efficiency_of_an_ideal_solar_cell_0.5_μm_thick_by_direct_absorption_percent": 0.0}, "structure": {"cell": {"a": 4.074, "b": 5.795, "c": 12.265}, "sites": [["Rb", "2a", 0, 0, 0], ["K", "4i", 0, 0, 0.3324], ["H", "2d", 0.5, 0, 0.5], ["H", "4j", 0.5, 0, 0.1754]], "relaxed_in": "r²SCAN", "starting_structure": "a calculated one from the Alexandria database"}, "ground_state": {"method": "r²SCAN", "program": "dft", "energy_above_hull_meV_per_atom": 5, "magnetic_order": "none"}, "notes_on_the_results": {"notes": ["Every transition is moved up by 0.61 eV, which makes the least direct gap 4.24 eV, as in HSE06. That is also its band gap, to within 0.02 eV.", "The transition across r²SCAN's least direct gap, at the zone-boundary point k = (0.5, 0.5, 0), is allowed: its Kane energy 2|p|²/m is 2.43 eV, as a mean over polarisations (5.0 along a, 2.3 along b and 0.00 along c).", "The polarisations' onsets lie close together: their spread, from where one reaches 1 per μm to where all do, is 0.02 eV.", "Up to 11 eV, the mean ε₂, smoothed by 0.1 eV, has peaks of 2.9 at 5.7 eV, 3.3 at 6.7 eV, 2.9 at 8.7 eV and 1.2 at 10.4 eV.", "The onsets share the error of HSE06's gap. In our tests on crystals other than halides to which it gave 4 to 6 eV, HSE06 missed 14 measured band gaps by 0.4 eV on average, nearly always too narrow, and 28 edges of absorption by as much, either way."]}, "run_times": {"this_property": ["HSE06 single point with band energies (6 atoms, 48 k-points, bands at 3 k-points): 5 s on 16 vCPUs (AMD EPYC).", "r²SCAN single point with independent-particle optics (6 atoms, 128 k-points, 43 bands, k·p interpolation between the k-points): 19 s on 4 vCPUs (Intel Xeon).", "r²SCAN single point with independent-particle optics (6 atoms, 128 k-points, 1 k-point for the optics, 15 empty bands): 6 s on 4 vCPUs (Intel Xeon).", "Together these used 3.0 vCPU-minutes."]}}